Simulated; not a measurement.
{"material": "amorphous Si₀.₉B₀.₁O₀.₄₃N₁.₀₁ on 4H-SiC", "family": "amorphous insulators on GaN and silicon carbide", "design": {"channel": "4H-SiC", "host": "Si", "guest": "B", "share": 0.1, "nitrogen": 0.7}, "what": "one cell of amorphous Si₀.₉B₀.₁O₀.₄₃N₁.₀₁", "formula": "B5N53O22Si47", "method": "Quenched from the melt with the learned potential PET-MAD, which also gave the vibrations, and relaxed with its cell in r²SCAN (our DFT code). The gap with vibrations is from one snapshot, so its difference from the gap at rest is noisy. A gap is at Γ. It passes over one filled level for every 20 anions, and up to as many empty ones that are spread over fewer than ten atoms. The optical permittivity is from r²SCAN in VASP.", "check_against_measurements": {"summary": "Barriers for holes were compared with 18 photoemission values from three groups, mostly of simple oxides on GaN. A change of insulator within one group's values was 0.63 eV off, against 1.03 eV for predicting no change, but among the metal oxides alone it was hardly better than predicting no change. Barriers for electrons failed the same check (1.6 eV off, no better than no change), and oxynitrides, the interface's own dipole and the other properties are unchecked.", "properties": {"barrier for holes": {"bar": "missed, with an error in a change of 0.63 eV, where 0.5 was allowed and predicting no change gives 1.03", "least_change_taken_as_resolved": "0.65 eV"}}, "failed": {"barrier for electrons": "an error in a change of 1.63 eV, against a bar of 0.50 and 1.60 for predicting no change"}}, "known_limit": "Against 12 measured cases on GaN and SiC, ten of this method's conduction edges were within about 0.8 eV, as often high as low. MgO's was about 3 eV too low, and that of an oxide of Al and Ti 1.5 eV too high. So a change in the barrier for electrons between insulators was no better than predicting none.", "caveats": ["By our own rule, a cell is partly crystallised if its cations' strongest Bragg peak is over half a perfect crystal's. Glassy ones have 0.15 to 0.4 of it, and some lie between.", "The hybrid's gaps of these glasses can miss those of real films by about 2 eV either way. Silica's is 9.9 eV against a measured 8.9 (Afanas'ev and Stesmans, 2000), and MgO's barriers on GaN are 2.3 eV for holes and 0.1 for electrons, against a measured 1.2 and 2.8 (Supardan and colleagues, 2019)."], "quench_ps": 13.8, "partly_crystallised": false, "density_g_cm3": 2.613, "optical_permittivity_zz": 3.356, "gap_ev": {"r2scan": 3.933, "hse06": 4.863, "dielectric_dependent_pbe0": 6.05, "dielectric_dependent_pbe0_with_vibrations": 5.87}, "cations": {"B": {"anions_around": 3.0, "median_bond_angstrom": 1.461}, "Si": {"anions_around": 4.043, "median_bond_angstrom": 1.723}}, "largest_force_left_ev_angstrom": 0.052, "structure_from_learned_potential": {"lattice_angstrom": [[11.628, 0.0, 0.0], [0.0, 11.628, 0.0], [0.0, 0.0, 11.628]], "sites_fractional": [["N", 0.4899, 0.8238, 0.5713], ["N", 0.2027, 0.4412, 0.3743], ["B", 0.5195, 0.9294, 0.6325], ["N", 0.0095, 0.2398, 0.0029], ["N", 0.9111, 0.4483, 0.0312], ["Si", 0.6781, 0.808, 0.2469], ["N", 0.959, 0.2904, 0.6219], ["O", 0.5664, 0.3592, 0.4027], ["N", 0.3299, 0.5288, 0.1553], ["Si", 0.0747, 0.3186, 0.7138], ["N", 0.7772, 0.6553, 0.0557], ["Si", 0.5511, 0.8914, 0.4491], ["N", 0.6304, 0.1474, 0.8397], ["Si", 0.9443, 0.6668, 0.5826], ["O", 0.6012, 0.9479, 0.9743], ["B", 0.9467, 0.1705, 0.5905], ["N", 0.5001, 0.4622, 0.5994], ["Si", 0.4536, 0.1102, 0.5187], ["Si", 0.0007, 0.2232, 0.3871], ["N", 0.1459, 0.2177, 0.4327], ["Si", 0.378, 0.2527, 0.9097], ["B", 0.4015, 0.0631, 0.0424], ["Si", 0.8243, 0.8252, 0.4308], ["Si", 0.4432, 0.3284, 0.6364], ["O", 0.8835, 0.9005, 0.7926], ["O", 0.074, 0.7984, 0.769], ["Si", 0.3059, 0.6587, 0.8078], ["Si", 0.0525, 0.2158, 0.1439], ["N", 0.0133, 0.5359, 0.5744], ["Si", 0.0692, 0.433, 0.3115], ["Si", 0.4332, 0.4544, 0.8796], ["N", 0.347, 0.5702, 0.9197], ["N", 0.582, 0.4926, 0.1132], ["O", 0.157, 0.7643, 0.3653], ["N", 0.5767, 0.7336, 0.1839], ["N", 0.2885, 0.7941, 0.8474], ["O", 0.9725, 0.626, 0.9067], ["N", 0.0682, 0.03, 0.8927], ["Si", 0.5233, 0.483, 0.4535], ["Si", 0.782, 0.5716, 0.7225], ["N", 0.399, 0.3365, 0.783], ["Si", 0.7261, 0.5955, 0.5268], ["Si", 0.7164, 0.9932, 0.0476], ["N", 0.174, 0.5791, 0.7647], ["Si", 0.2075, 0.0836, 0.4386], ["Si", 0.741, 0.1653, 0.9344], ["N", 0.1365, 0.5015, 0.0036], ["N", 0.9324, 0.1276, 0.4741], ["O", 0.983, 0.1674, 0.2578], ["N", 0.0832, 0.3499, 0.1892], ["N", 0.1476, 0.1175, 0.0956], ["N", 0.5607, 0.0073, 0.5399], ["O", 0.033, 0.5436, 0.2278], ["Si", 0.0899, 0.0709, 0.7515], ["Si", 0.8533, 0.9812, 0.6723], ["O", 0.1891, 0.7075, 0.0512], ["O", 0.0465, 0.7566, 0.555], ["N", 0.9645, 0.077, 0.675], ["O", 0.2223, 0.6149, 0.5348], ["O", 0.7426, 0.0631, 0.6709], ["N", 0.528, 0.9829, 0.7422], ["Si", 0.4529, 0.4295, 0.125], ["N", 0.886, 0.6795, 0.719], ["Si", 0.6115, 0.1063, 0.6951], ["Si", 0.929, 0.417, 0.5449], ["Si", 0.0395, 0.4633, 0.1077], ["O", 0.6282, 0.5736, 0.4323], ["Si", 0.8481, 0.5631, 0.9683], ["Si", 0.2037, 0.8496, 0.7524], ["N", 0.6797, 0.8546, 0.3877], ["B", 0.3896, 0.7654, 0.6185], ["N", 0.9482, 0.8888, 0.3589], ["N", 0.9665, 0.3709, 0.403], ["N", 0.1246, 0.9787, 0.4983], ["N", 0.8255, 0.0402, 0.9572], ["N", 0.4684, 0.1398, 0.3673], ["N", 0.1975, 0.9859, 0.7066], ["N", 0.2552, 0.0431, 0.3082], ["Si", 0.9783, 0.98, 0.477], ["N", 0.1325, 0.8952, 0.1698], ["Si", 0.1523, 0.5314, 0.6234], ["Si", 0.2138, 0.0182, 0.1717], ["Si", 0.4531, 0.2845, 0.3665], ["Si", 0.2574, 0.5798, 0.0399], ["N", 0.4374, 0.3603, 0.9932], ["N", 0.1758, 0.3857, 0.6186], ["O", 0.6809, 0.1335, 0.0638], ["Si", 0.9414, 0.9666, 0.9167], ["Si", 0.6336, 0.6212, 0.1212], ["N", 0.4049, 0.6651, 0.6912], ["Si", 0.5438, 0.0324, 0.8779], ["N", 0.8342, 0.6865, 0.4849], ["N", 0.8664, 0.9097, 0.5493], ["Si", 0.0831, 0.5256, 0.8683], ["N", 0.7596, 0.8918, 0.1423], ["N", 0.52, 0.2005, 0.6211], ["N", 0.9672, 0.8284, 0.9732], ["Si", 0.0605, 0.8309, 0.2858], ["Si", 0.9559, 0.7582, 0.8248], ["O", 0.5393, 0.5213, 0.8187], ["Si", 0.8459, 0.767, 0.1324], ["N", 0.0119, 0.4066, 0.8199], ["N", 0.3654, 0.3043, 0.4976], ["Si", 0.1757, 0.7437, 0.5048], ["O", 0.8097, 0.2803, 0.8982], ["O", 0.4633, 0.9148, 0.3407], ["Si", 0.4007, 0.0312, 0.2926], ["O", 0.7762, 0.5252, 0.8542], ["Si", 0.5277, 0.5769, 0.69], ["O", 0.9897, 0.7516, 0.1723], ["Si", 0.3242, 0.4731, 0.2927], ["O", 0.8008, 0.7311, 0.2642], ["Si", 0.1247, 0.1655, 0.9441], ["N", 0.3174, 0.0539, 0.5326], ["N", 0.2682, 0.8229, 0.596], ["Si", 0.0861, 0.7981, 0.0682], ["B", 0.2338, 0.9648, 0.5859], ["N", 0.3718, 0.017, 0.142], ["N", 0.4016, 0.3507, 0.2468], ["O", 0.2497, 0.2339, 0.9519], ["Si", 0.2217, 0.3359, 0.4838], ["O", 0.4137, 0.5357, 0.3839], ["N", 0.1237, 0.2058, 0.7855], ["N", 0.8007, 0.4828, 0.5945], ["N", 0.4277, 0.1068, 0.939], ["N", 0.6607, 0.6322, 0.6597], ["Si", 0.933, 0.3383, 0.932]]}, "structure_after_r2scan": {"lattice_angstrom": [[11.514, 0.037, 0.008], [0.037, 11.805, 0.076], [0.008, 0.076, 11.543]], "sites_fractional": [["N", 0.4902, 0.8274, 0.5732], ["N", 0.2018, 0.4398, 0.374], ["B", 0.5185, 0.9309, 0.6348], ["N", 0.0078, 0.2406, 0.0038], ["N", 0.9091, 0.4474, 0.0315], ["Si", 0.6787, 0.8066, 0.2479], ["N", 0.9579, 0.2894, 0.6236], ["O", 0.5696, 0.3579, 0.4021], ["N", 0.3301, 0.5281, 0.1545], ["Si", 0.0748, 0.3171, 0.7154], ["N", 0.778, 0.6556, 0.0568], ["Si", 0.5524, 0.8949, 0.451], ["N", 0.63, 0.145, 0.8388], ["Si", 0.9452, 0.665, 0.5824], ["O", 0.5967, 0.9503, 0.9776], ["B", 0.9448, 0.1706, 0.5934], ["N", 0.5021, 0.4604, 0.5973], ["Si", 0.4537, 0.1118, 0.5185], ["Si", 0.9982, 0.2249, 0.3894], ["N", 0.1452, 0.2193, 0.4345], ["Si", 0.3759, 0.2564, 0.9105], ["B", 0.4006, 0.0676, 0.0425], ["Si", 0.8261, 0.8266, 0.4312], ["Si", 0.4449, 0.3282, 0.6353], ["O", 0.8834, 0.8988, 0.7928], ["O", 0.0752, 0.7962, 0.7708], ["Si", 0.3065, 0.6564, 0.8055], ["Si", 0.0528, 0.2173, 0.1449], ["N", 0.0132, 0.5347, 0.5733], ["Si", 0.0673, 0.4316, 0.3112], ["Si", 0.4342, 0.453, 0.8785], ["N", 0.3482, 0.5681, 0.9181], ["N", 0.5819, 0.4959, 0.1107], ["O", 0.1596, 0.7672, 0.3651], ["N", 0.5767, 0.7304, 0.1891], ["N", 0.2917, 0.7896, 0.8453], ["O", 0.972, 0.6251, 0.9084], ["N", 0.0686, 0.0287, 0.8965], ["Si", 0.5269, 0.4809, 0.4507], ["Si", 0.7807, 0.5731, 0.7225], ["N", 0.3998, 0.3372, 0.7822], ["Si", 0.7268, 0.5971, 0.5243], ["Si", 0.715, 0.9928, 0.048], ["N", 0.1739, 0.5773, 0.7625], ["Si", 0.2064, 0.0866, 0.439], ["Si", 0.7403, 0.1636, 0.9343], ["N", 0.1368, 0.5023, 0.0032], ["N", 0.9296, 0.1296, 0.4763], ["O", 0.9831, 0.1699, 0.26], ["N", 0.0828, 0.3495, 0.1893], ["N", 0.1473, 0.1185, 0.0971], ["N", 0.5609, 0.0092, 0.5413], ["O", 0.031, 0.5411, 0.2265], ["Si", 0.0912, 0.0688, 0.7537], ["Si", 0.8543, 0.9808, 0.6725], ["O", 0.1891, 0.7057, 0.0501], ["O", 0.0475, 0.7539, 0.5549], ["N", 0.9636, 0.0769, 0.6778], ["O", 0.2237, 0.6138, 0.5322], ["O", 0.7429, 0.0622, 0.6701], ["N", 0.5249, 0.9848, 0.7436], ["Si", 0.4537, 0.4305, 0.1241], ["N", 0.8859, 0.6789, 0.7197], ["Si", 0.6108, 0.1047, 0.6932], ["Si", 0.9285, 0.4167, 0.546], ["Si", 0.0391, 0.4619, 0.1068], ["O", 0.6315, 0.5707, 0.4278], ["Si", 0.8468, 0.563, 0.9695], ["Si", 0.2054, 0.8467, 0.7506], ["N", 0.6804, 0.8554, 0.3882], ["B", 0.3912, 0.7652, 0.6177], ["N", 0.9488, 0.8921, 0.3577], ["N", 0.9645, 0.3706, 0.4039], ["N", 0.1229, 0.9827, 0.4987], ["N", 0.8247, 0.0387, 0.9561], ["N", 0.4687, 0.1421, 0.366], ["N", 0.1975, 0.9824, 0.7072], ["N", 0.254, 0.0443, 0.3087], ["Si", 0.9762, 0.9834, 0.4752], ["N", 0.1355, 0.8953, 0.1671], ["Si", 0.1536, 0.5296, 0.6214], ["Si", 0.2145, 0.0183, 0.1715], ["Si", 0.455, 0.2851, 0.3662], ["Si", 0.2579, 0.5797, 0.0383], ["N", 0.4383, 0.3604, 0.9936], ["N", 0.1759, 0.3851, 0.6188], ["O", 0.6805, 0.1311, 0.0653], ["Si", 0.941, 0.9641, 0.9171], ["Si", 0.6332, 0.6221, 0.1229], ["N", 0.4057, 0.6633, 0.6873], ["Si", 0.5409, 0.0343, 0.8787], ["N", 0.8348, 0.6885, 0.4844], ["N", 0.8669, 0.9104, 0.5494], ["Si", 0.0829, 0.5234, 0.8669], ["N", 0.7591, 0.8898, 0.1407], ["N", 0.5204, 0.2008, 0.6196], ["N", 0.9646, 0.8258, 0.9755], ["Si", 0.062, 0.8338, 0.2853], ["Si", 0.9554, 0.7564, 0.8251], ["O", 0.5407, 0.5178, 0.816], ["Si", 0.8478, 0.7674, 0.1303], ["N", 0.0119, 0.4052, 0.8208], ["N", 0.3666, 0.3035, 0.4971], ["Si", 0.1778, 0.742, 0.5051], ["O", 0.8066, 0.2797, 0.9002], ["O", 0.4644, 0.9192, 0.3415], ["Si", 0.4011, 0.0343, 0.2934], ["O", 0.7744, 0.5264, 0.855], ["Si", 0.5273, 0.5743, 0.6871], ["O", 0.9929, 0.7526, 0.1754], ["Si", 0.3243, 0.4721, 0.2924], ["O", 0.8035, 0.7323, 0.2645], ["Si", 0.1231, 0.1654, 0.9451], ["N", 0.3174, 0.0547, 0.5328], ["N", 0.2687, 0.8214, 0.5952], ["Si", 0.0882, 0.7977, 0.0684], ["B", 0.2321, 0.9661, 0.5849], ["N", 0.3732, 0.019, 0.1422], ["N", 0.4027, 0.3521, 0.2464], ["O", 0.2463, 0.2393, 0.9539], ["Si", 0.2213, 0.3354, 0.4839], ["O", 0.4148, 0.5331, 0.3825], ["N", 0.1237, 0.2026, 0.7857], ["N", 0.8008, 0.4854, 0.5954], ["N", 0.4241, 0.111, 0.9376], ["N", 0.6592, 0.6326, 0.6565], ["Si", 0.9299, 0.3389, 0.9332]]}, "run_times": ["r²SCAN and HSE06 on the channel's crystal in our DFT code (8 atoms): 8 s on 16 vCPUs (Intel Xeon).", "melt, quench and vibrations of the glass with PET-MAD, 6 runs (127 atoms): 2,430 to 2,977 s each on 4 vCPUs (AMD EPYC).", "r²SCAN relaxation of the glass in our DFT code, 5 runs (127 atoms): 113 to 867 s each on 16 vCPUs (AMD EPYC, Intel Xeon).", "levels of the glass in our DFT code, once with HSE06 and twice with dielectric-dependent PBE0, 5 runs (127 atoms): 139 to 190 s each on 16 vCPUs (AMD EPYC).", "r²SCAN relaxation of the glass in our DFT code, with no result: 272 s on 16 vCPUs (AMD EPYC).", "melt and quench of the insulator on the channel with PET-MAD, 10 runs (299 atoms): 1,435 to 1,891 s each on 16 vCPUs (AMD EPYC, Intel Xeon).", "r²SCAN relaxation of the stack in our DFT code, 10 runs (395 atoms): 134 to 508 s each on 16 vCPUs (AMD EPYC, Intel Xeon)."]}